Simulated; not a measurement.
{"formula": "Ba2LaAg5S6", "space_group": "C2/m", "property": "point defect", "of": {"defect": "Mn on La's site"}, "method": {"name": "DD-RSH-CAM supercell at one k-point, with the atoms held where r²SCAN left them after a search in PBEsol, and corrected for its size", "program": "VASP 6.6.1, with our DFT code for the band gap and the permittivities, and pydefect 0.10.1 for the correction", "known_error": "Only four levels of V to Ni in semiconductors were checked, which were 0.5 eV from measured ones on average and up to 1.2."}, "notes": ["Charges from +4 to −2 were calculated, in a supercell of 56 atoms whose images lie 9.5 Å apart. There, at one mean-value k-point, away from Γ, VASP relaxed 44 defect structures with PBEsol, and then, with r²SCAN, the best at each charge that the defect held. A relaxation stops, often at its first step in the second functional, once it is predicted to gain under 4 meV more in the first or 8 meV in the second, and that gain is counted. One that runs out of steps may have up to 50 meV left. The size correction (after Kumagai and Oba) uses a static permittivity of 13.2 to 14.9 by axis.", "VASP then ran DD-RSH-CAM on six of the defect's structures and on the perfect cell, with the atoms held. Those are the states that were stable in r²SCAN or might become so, with any other spin that lay lowest in PBEsol but that neither of the two could hold, and the hybrid hasn't tested any other charge. The valence-band top is the perfect cell's highest level, moved by r²SCAN's step from its k-point to the true top, and the gap of 2.7 eV is DD-RSH-CAM's by our DFT code. DD-RSH-CAM's share of exact exchange falls from 100% at short range to 16% at long range, which is the inverse of the crystal's electronic permittivity, and is half way between at 0.4 Å.", "Where Mn has a partly filled d or f shell, its levels are less sure, since its structures and spins come from semilocal functionals, and a hybrid too can misplace such a shell. Much of the conduction-band bottom lies on La, whose 4f levels r²SCAN misplaces, so the defect's levels are less sure than usual.", "Only the nearest neighbours are listed, so longer bonds may be left out.", "The remaining notes are on the crystal's structure and ground state.", "r²SCAN puts Cu's and Ag's filled d levels too high, so such a compound's gap is typically 0.6 to 1.1 eV too narrow, and can close."], "caution": "Some of these results are doubtful; see the notes after them.", "structure": {"cell": {"a": 14.033, "b": 4.266, "c": 11.261, "beta": 94.75}, "sites": [["Ag", "2a", 0, 0, 0], ["Ag", "4i", 0.0195, 0, 0.2533], ["Ag", "4i", 0.3563, 0, 0.0358], ["Ba", "4i", 0.251, 0, 0.709], ["La", "2d", 0, 0.5, 0.5], ["S", "4i", 0.1322, 0, 0.4477], ["S", "4i", 0.1581, 0, 0.0996], ["S", "4i", 0.414, 0, 0.2574]], "relaxed_in": "r²SCAN", "starting_structure": "a measured one from the Crystallography Open Database"}, "values": {"host_band_gap_eV": 2.66, "stable_charges": [0, -1], "further_charges_may_be_stable": true, "transition_levels": [{"charges": "0/-1", "above_valence_band_eV": null, "below_conduction_band_eV": null}]}, "ground_state": {"method": "r²SCAN", "program": "our DFT code", "energy_above_hull_meV_per_atom": 0, "magnetic_order": "none"}, "notes_on_the_results": {"notes": ["As the Fermi level rises through the gap, the defect's charge goes from 0 to −1. (0/−1) isn't settled: at a charge of 0, a further hole may well be held like the one before it, but this method can't show by how much. It isn't known whether the defect can turn positive.", "Counting from the valence-band top, the study from r²SCAN's energies, in HSE06's gap of 2.3 eV, has (0/−1) at 0.40 eV. That puts (0/−1) 1.86 eV below HSE06's conduction-band bottom.", "At a charge of −1, with five unpaired electrons and 99% of the atoms' spin on one Mn, it has 6 S at 2.67 to 2.88 Å, where La had 6 S at 2.89 to 2.92 Å.", "In DD-RSH-CAM some of the charge is in a band at a charge of +4 and +2, so those are left out.", "These further numbers aren't settled. By DD-RSH-CAM's own states, at +4, +2, +1, 0, −1 and −2, (0/−1) lies 0.10 eV inside the valence band, and (+1/−1) lies 0.02 eV above the valence-band top. The energy of so spread a hole depends on the cell. At its one k-point, the perfect crystal's highest filled level lies 0.10 eV below the valence-band top, and the hole gains up to 0.26 eV by exchange with itself."]}, "run_times": {"this_property": ["Our DFT code, r²SCAN DFPT permittivity and Born charges with their ground state (14 atoms, 60 k-points, further k-points of its own for the field's response): 61 s on 16 vCPUs (AMD EPYC).", "Our DFT code, RPA@r²SCAN dielectric matrix at one q-point with its ground state (14 atoms, 3 k-points, 1,401 empty bands, 150 eV screening cutoff): 37 s on 16 vCPUs (AMD EPYC).", "Our DFT code, DD-RSH-CAM single point (14 atoms, 36 k-points): 2.0 min on 16 vCPUs (AMD EPYC).", "Our DFT code, DD-RSH-CAM's screened stand-in single point with band energies (14 atoms, 36 k-points, bands at 2 k-points): 3.7 min on 16 vCPUs (AMD EPYC).", "Our DFT code, r²SCAN single point (14 atoms, 36 k-points): 9 s on 4 vCPUs (AMD EPYC 9R45).", "Our DFT code, HSE06 single point with band energies (14 atoms, 36 k-points, bands at 2 k-points): 2.4 min on 16 vCPUs (AMD EPYC).", "Our DFT code, r²SCAN single point with band energies (14 atoms, 60 k-points, bands at 4 k-points): 10 s on 4 vCPUs (AMD EPYC).", "Our DFT code, r²SCAN DFPT Γ-point phonons, permittivity and Born charges with their ground state (14 atoms, 60 k-points, further k-points of its own for the field's response): 69 s on 16 vCPUs (AMD EPYC).", "pydefect, finite-size charge corrections, 50 runs: 2 to 3 s each on 4 vCPUs (AMD EPYC), summing to 1.9 min.", "Its runs, timed or not, include those on the perfect crystal, and the semilocal search for the defect's structures."]}}